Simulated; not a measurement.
{"formula": "MnVBr4", "space_group": "P2/m", "property": "relaxed structure and formation energy", "method": {"name": "r²SCAN+U+rVV10 (U = 1.7 eV on Mn and 1 eV on V)", "program": "dft", "known_error": "On oxides and halides with a U in our tests, it missed measured formation enthalpies by 0.03 eV per atom and volumes by 2% on average. Its competing phases and elements may have used any of our builds. Put on one zero, their energies agreed within 0.13 meV per atom in nine of ten, but about one magnetic run in fifty ended in another state."}, "notes": ["A learned potential took the relaxation's first steps, and DFT finished it. No distortion of lower symmetry was looked for, except any that an order of spins or orbitals brings, so the crystal may be unstable against one.", "The hull is built from a list of measured and predicted phases of these elements, in the same method. Most of those were relaxed by a learned potential and then loosely by DFT, which in a few left the potential's cell as it was.", "The energies of the metals with a U, and of O₂, F₂ and Cl₂, each have a shift that is fitted to measured formation enthalpies.", "A label such as Br1 counts that element's sites, in the structure's order.", "The formation energy is relative to Mn's fitted energy, V's fitted energy and solid Br₂.", "Our list of phases has no other structure of this formula, so none was compared.", "Its gap is called direct or indirect in the zone of the magnetic cell, which is 4 times as large as the crystal's primitive cell and folds its bands.", "In our tests on five chlorides and bromides, the gap in r²SCAN with a U was up to 1.5 eV too narrow.", "r²SCAN+U+rVV10 can choose the wrong magnetic order, or give one to a crystal that really has none."], "caution": "Some of these results are doubtful; see the notes after them.", "structure": {"cell": {"a": 6.608, "b": 3.819, "c": 6.23, "beta": 89.99}, "sites": [["Mn", "1a", 0, 0, 0], ["V", "1e", 0.5, 0.5, 0], ["Br", "2m", 0.3375, 0, 0.2406], ["Br", "2n", 0.1707, 0.5, 0.7563]], "relaxed_in": "r²SCAN+U+rVV10 (U = 1.7 eV on Mn and 1 eV on V)", "before_relaxation": {"source": "a guess, made by putting other elements into another crystal's structure, and relaxing or resizing it with learned potentials", "space_group": "P2/m", "cell": {"a": 6.693, "b": 3.861, "c": 6.85, "beta": 92.49}, "sites": [["Mn", "1a", 0, 0, 0], ["V", "1e", 0.5, 0.5, 0], ["Br", "2m", 0.3476, 0, 0.2151], ["Br", "2n", 0.1606, 0.5, 0.782]]}}, "values": {"formation_energy_eV_per_atom": -1.234, "energy_above_hull_meV_per_atom": 0, "band_gap_eV": 3.09, "gap_is_direct": false, "least_direct_gap_eV": 3.12, "density_g_per_cm3": 4.49, "volume_Å3_per_atom": 26.21, "magnetic_order": "antiferromagnetic", "kind_of_order_is_decided_in_this_method": true, "net_moment_μB_per_formula_unit": 0.0, "dimensions_of_bonding": 2, "is_polar": false, "nearest_neighbours_Å": {"V–Br": 2.65, "Mn–Br": 2.69}, "neighbours": {"Mn": "6 Br at 2.69 Å [MnBr₆ octahedron]", "V": "6 Br at 2.65 Å [VBr₆ octahedron]", "Br1": "2 V at 2.65 Å and 1 Mn at 2.69 Å", "Br2": "1 V at 2.65 Å and 2 Mn at 2.69 Å"}, "shortest_distances_of_other_pairs_Å": {"Mn–V": 3.82, "Mn–Mn": 3.82, "V–V": 3.82}, "lowest_mixture_of_other_formulas": [{"formula": "MnBr2", "space_group": "P-3m1", "share_of_atoms": 0.5, "formation_energy_eV_per_atom": -1.259, "structure_is_from": "the Materials Project"}, {"formula": "VBr2", "space_group": "P-3m1", "share_of_atoms": 0.5, "formation_energy_eV_per_atom": -1.209, "structure_is_from": "the Materials Project"}], "energy_above_that_mixture_meV_per_atom": 0}, "notes_on_the_results": {"notes": ["Through its 6 Br, Mn shares edges with 2 Mn and 4 V. Through its 6 Br, V shares edges with 4 Mn and 2 V.", "The strongest bonds, judged by their lengths, form layers, and the shortest contact between those is Br–Br at 3.88 Å.", "In its magnetic order, a distortion shifts atoms by up to 0.02 Å, which is averaged out in the structure that is given.", "Occupations of the d shells' natural orbitals, out of 1 for each spin, with U = 1.7 eV on Mn and 1 eV on V: Mn, majority 1.00 × 5 and minority 0.10 × 2, 0.02 × 3; V, majority 0.99 × 3, 0.17 × 2 and minority 0.13 × 2, 0.03 × 3."]}, "run_times": {"relaxation_and_ground_state": ["The learned potential PET-OMat, first guess at the structure, which DFT may not use (6 atoms): 12 s on 4 vCPUs (AMD EPYC).", "r²SCAN+U+rVV10 single point, 18 runs (spin-polarised): from 8 s (6 atoms, 60 k-points, light settings) to 25 s (12 atoms, 36 k-points, light settings) on 4 vCPUs (Intel Xeon), summing to 4.7 min.", "r²SCAN+U+rVV10 single point, 10 runs (spin-polarised, light settings): from 4 s (12 atoms, 84 k-points) to 15 s (12 atoms, 90 k-points) on 16 vCPUs, summing to 86 s.", "r²SCAN+U+rVV10 relaxation, 10 runs (spin-polarised): from 5 s (6 atoms, 60 k-points, 2 steps) to 32 s (24 atoms, 72 k-points, 2 steps) on 16 vCPUs, summing to 2.5 min.", "r²SCAN+U+rVV10 single point with band energies, 3 runs (24 atoms, 72 k-points, spin-polarised): from 36 s (bands at 45 k-points) to 44 s (bands at 73 k-points) on 16 vCPUs (AMD EPYC), summing to 2.1 min.", "Together these used 1.9 vCPU-hours."]}}